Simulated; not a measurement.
{"reaction": "BI2 → BI + I", "what": "Loss of I from boron diiodide as a radical, in the gas", "about": "Each species is calculated as one uncharged molecule in vacuum, in its lowest form found, whatever its form in a real solid, liquid or vapour. Molecules are chosen to fill series, and some have never been made.", "series": ["Loss of I from MI2 as a radical, in the gas", "Loss of X from BX2 as a radical, in the gas", "Loss of I from BIₙ as a radical, in the gas"], "method": {"program": "The DFT code, in Gaussian basis sets, with all electrons and scalar relativity (X2C).", "structures": "Shapes, conformers and spins were searched with the learned potential OrbMol-v2. The lowest few of each spin were then relaxed in PBE0-D3(BJ), which also gave the harmonic vibrations. That used x2c-TZVPPall on C and H, and the energies' basis on other atoms.", "energies": "Single points on those structures, each with a search for lower electronic states, in x2c-TZVPPall (quadruple zeta from K on) with added diffuse functions, and with no counterpoise correction. Open shells are unrestricted, and so is a singlet where that lowers it. Each species has the spin that is lowest in ωB97M-V, which is the main method. ωB97M(2) is a double hybrid.", "CCSD(T)": "On restricted Hartree–Fock orbitals, in x2c-TZVPPall, plus MP2's change on going to x2c-QZVPPall with added diffuse functions. Hf to Hg instead have cc-pwCVTZ-PP and cc-pwCVQZ-PP, with core potentials. The valence is correlated, with any shells just under it, and the rest is frozen. It isn't extrapolated to a complete basis.", "thermal_terms": "An ideal gas at 1 bar, of rigid rotors with PBE0-D3(BJ)'s unscaled harmonic vibrations. The entropy of modes under about 100 cm⁻¹ is damped by Grimme's formula. Only one conformer counts, so entropies and free energies of floppy molecules are rough. All the methods share these terms, and the spin–orbit shift.", "charges_and_bond_orders": "Intrinsic charges and spin populations come from the DFT code's own form of intrinsic atomic orbitals, and bond orders are Wiberg–Mayer indices in similar orbitals.", "spin_orbit_coupling": "Its shift is that of self-consistent two-component PBE0, in a triple-zeta basis with spin–orbit core potentials on heavy atoms. A light degenerate radical has its first-order lowering instead, and a free F, Cl or Br atom has its hydride's shift plus that lowering (an atom's from the DFT code's built-in PBE atom)."}, "check_against_measurements": "This reaction counts as unchecked, as the check had too few cases like it. On 36 measured main-group bond enthalpies (nearly all to H, halogens or alkyls, and none of them to Ga or In), ωB97M-V is off by a mean of 10 kJ/mol (3.1%), and passes the marks that were set beforehand.", "check_of_the_search": "Of 139 random reactions that were searched again, with 2.5 times the effort and other random starts, 0 of 263 species and 2 of 32 saddles came out over 4 kJ/mol lower. The largest fall in a barrier was 41 kJ/mol (13%). The reaction enthalpies moved by a mean of 0.1 kJ/mol (0.04%). That leaves out 1 whose repeat hadn't ended.", "products_less_reactants": {"enthalpy_at_298_K_kJ_per_mol": {"ωB97M-V": 189.7, "PBE0-D3(BJ)": 236.4, "r²SCAN-D4": 242.9, "ωB97M(2)": 209.5, "CCSD(T)": 196.1}, "agreement": "The 5 values agree on its sign. They span 53 kJ/mol, or 28% of ωB97M-V's.", "its_parts_kJ_per_mol": {"ωB97M-V electronic energy": 222.6, "spin–orbit shift": -31.0, "PBE0-D3(BJ) zero-point energy": -4.5, "heating to 298 K": 2.7}, "PBE0-D3(BJ)_entropy_at_298_K_J_per_mol_K": 105, "ωB97M-V_Gibbs_energy_at_1_bar_kJ_per_mol": {"298 K": 158, "500 K": 137, "700 K": 115}, "D3(BJ)_dispersion's_part_of_PBE0's_value_kJ_per_mol": 6.2}, "the_broken_bond_in_PBE0-D3(BJ)": {"ligand": "I", "distances_Å": {"B–I": 2.087}, "bond_order": 1.43, "relaxed_force_constant_N_per_m": 234, "ligand's_intrinsic_charge_e": 0.16, "ligand's_Bader_charge_e": -0.22, "electronic_energy_to_part_the_unrelaxed_fragments_kJ_per_mol": 269, "their_relaxation_afterwards_kJ_per_mol": {"the rest": -1, "the ligand": 0}}, "ceilings_on_the_rate": {"method": "A rough ceiling, as no path was searched: the equilibrium constant, times the rate at which the two products would rejoin if every collision of hard spheres 5 Å across did so, and at most kT/h. A barrier to rejoining, a change of spin or the need to line up makes the real rate lower, perhaps by powers of ten. It's the forward rate alone, in the high-pressure limit, so a small molecule at a reactor's pressure can be far slower, and a surface far faster. The rates aren't checked against measurements, and an error of 10 kJ/mol changes one 8-fold at 300 °C. The methods share their entropies, whose error can be tenfold too, and isn't in the spread.", "200 °C": {"log10_of_the_rate_per_s": {"ωB97M-V": -5.7, "PBE0-D3(BJ)": -10.9, "r²SCAN-D4": -11.6, "ωB97M(2)": -7.9, "CCSD(T)": -6.4}, "spread_across_methods_in_powers_of_ten": 5.9, "in_ωB97M-V": {"set_by": "the products' parting", "ΔH_kJ_per_mol": 190, "log10_of_the_prefactor_of_exp(−ΔH/RT)_per_s": 15.3}}, "300 °C": {"log10_of_the_rate_per_s": {"ωB97M-V": -2.1, "PBE0-D3(BJ)": -6.4, "r²SCAN-D4": -7.0, "ωB97M(2)": -3.9, "CCSD(T)": -2.7}, "spread_across_methods_in_powers_of_ten": 4.9, "in_ωB97M-V": {"set_by": "the products' parting", "ΔH_kJ_per_mol": 190, "log10_of_the_prefactor_of_exp(−ΔH/RT)_per_s": 15.2}}, "400 °C": {"log10_of_the_rate_per_s": {"ωB97M-V": 0.4, "PBE0-D3(BJ)": -3.2, "r²SCAN-D4": -3.7, "ωB97M(2)": -1.1, "CCSD(T)": 0.0}, "spread_across_methods_in_powers_of_ten": 4.1, "in_ωB97M-V": {"set_by": "the products' parting", "ΔH_kJ_per_mol": 191, "log10_of_the_prefactor_of_exp(−ΔH/RT)_per_s": 15.2}}}, "species": [{"species": "BI2", "name": "boron diiodide", "formula": "BI2", "spin": "doublet", "⟨S²⟩_in_ωB97M-V": 0.754, "starts_relaxed": {"by the learned potential": 8, "by DFT, until clearly higher": 3}, "in_PBE0-D3(BJ)": {"bonds_to_the_centre": [{"ligand": "I", "count": 2, "distances_Å": {"B–I": 2.087}, "bond_order": 1.43, "relaxed_force_constant_N_per_m": 234, "ligand's_intrinsic_charge_e": 0.16}], "angles_degrees": {"I–B–I": [128]}, "centre's_charge_e": {"intrinsic": -0.32, "Bader": 0.45}, "centre's_intrinsic_spin_population": 0.85, "dipole_moment_D": 0.57, "highest_filled_level_eV": -6.03, "orbital_gap_eV": 3.48, "zero_point_energy_kJ_per_mol": 8.0, "entropy_at_298_K_J_per_mol_K": 309, "strongest_harmonic_infrared_bands_[cm⁻¹,km/mol]": [[451, 2], [774, 319]], "atoms_Å": "B 0.000 0.000 0.000; I -1.958 -0.373 0.621; I 1.198 -1.159 -1.257"}}, {"species": "BI", "name": "boron monoiodide", "formula": "BI", "spin": "singlet", "spins_tried": ["singlet", "triplet"], "starts_relaxed": {"by the learned potential": 14, "by DFT, until clearly higher": 2}, "in_PBE0-D3(BJ)": {"bonds_to_the_centre": [{"ligand": "I", "count": 1, "distances_Å": {"B–I": 2.133}, "bond_order": 1.68, "relaxed_force_constant_N_per_m": 201, "ligand's_intrinsic_charge_e": 0.15}], "centre's_charge_e": {"intrinsic": -0.15, "Bader": 0.3}, "dipole_moment_D": 1.39, "highest_filled_level_eV": -7.21, "orbital_gap_eV": 4.84, "zero_point_energy_kJ_per_mol": 3.5, "entropy_at_298_K_J_per_mol_K": 233, "strongest_harmonic_infrared_bands_[cm⁻¹,km/mol]": [[586, 184]], "atoms_Å": "B 0.000 0.000 0.000; I -0.984 1.182 1.478"}}, {"species": "I", "name": "iodine atom", "formula": "I", "smiles": "[I]", "spin": "doublet", "⟨S²⟩_in_ωB97M-V": 0.753}], "run_times": ["search over shapes, conformers and spins, with the learned potential OrbMol-v2, 2 runs (2 to 3 atoms): 10 to 12 s each on 4 vCPUs (AMD EPYC).", "PBE0-D3(BJ) relaxations and vibrations, in the DFT code, 3 runs (1 to 3 atoms): 6 to 340 s each on 4 vCPUs (AMD EPYC).", "single points in four functionals, with PBE0's charges and bond orders, in the DFT code, 3 runs (1 to 3 atoms): 7 to 68 s each on 4 vCPUs (AMD EPYC).", "PBE0 single points without and with spin–orbit coupling, in the DFT code, 3 runs (1 to 3 atoms): 4 to 30 s each on 4 vCPUs (AMD EPYC).", "CCSD(T) in a triple-zeta basis, and MP2 in a quadruple-zeta one, in the DFT code (3 atoms): 43 s on 8 vCPUs (AMD EPYC).", "CCSD(T) in a triple-zeta basis, and MP2 in a quadruple-zeta one, in the DFT code, 2 runs (1 to 2 atoms): 5 to 6 s each on 4 vCPUs (AMD EPYC).", "PBE0-D3(BJ) single points of the two unrelaxed fragments, in the DFT code (2 atoms): 9 s on 4 vCPUs (AMD EPYC)."]}